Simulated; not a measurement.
{"formula": "LaAg3Zn", "space_group": "I4mm", "property": "optical response and colour of a metal", "method": {"name": "r²SCAN", "program": "dft", "known_error": "In our tests on 21 metals, its reflectance near 633 nm missed the measured one by 4 percentage points in the median, but by 19 to 28 in copper, TiN and AuAl₂, and in an earlier test by 38 in VN."}, "notes": ["The spectrum is that of independent particles, without local fields or spin–orbit coupling. The free electrons' damping isn't calculated, but taken as 0.1 eV. The transitions between bands are smeared by 0.1 eV, and their lifetimes, which would smooth peaks and dips, are left out.", "A reflectance is a flat surface's at normal incidence, and the colour is that of its mirror reflection in daylight. They and ε are means over polarisations. The film is free-standing and has that mean ε, and the sunlight is AM1.5G. The sphere is far smaller than the wavelength, and a value for a range is a mean over photon energy. The dip is the lowest clear local minimum from 390 to 750 nm, and its place is only rough.", "r²SCAN puts the filled d bands of Ag too high, so any transitions from them begin too low, in a true metal by some tenths of an eV. r²SCAN misplaces the f levels of La, so the transitions from or to them are unreliable.", "The lowest plasmon is taken as the first energy at which ε₁ rises through zero with an ε₂ under 2, or under 5 if that zero is sharp. The strongest peak of energy loss can lie far higher. Over 8 eV ε₁ often grazes zero, so the plasmon can be many eV wide, and another zero could have counted. Its energy hasn't been tested against measurement."], "structure": {"cell": {"a": 4.258, "c": 11.888}, "sites": [["La", "2a", 0, 0, 0], ["Ag", "2a", 0, 0, 0.3917], ["Ag", "4b", 0, 0.5, 0.2387], ["Zn", "2a", 0, 0, 0.6099]], "relaxed_in": "r²SCAN", "starting_structure": "a calculated one from the Alexandria database"}, "values": {"unscreened_plasma_energy_of_free_electrons_eV": 4.5, "least_unscreened_plasma_energy_over_polarisations_eV": 4.34, "polarisation_of_plasmon_and_onset": "none, as they are those of the mean ε", "lowest_plasmon_eV": 8.95, "interband_onset_eV": null, "reflectance_percent": {"450 nm": 62, "550 nm": 64, "633 nm": 72, "650 nm": 73}, "permittivity_at_633_nm": {"ε1": -12, "ε2": 11}, "dip_in_reflectance": {"wavelength_nm": 500, "reflectance_percent": 57}, "interband_ε2": {"0.5 eV": 85, "0.75 eV": 76, "1 eV": 50, "1.25 eV": 28, "1.5 eV": 14, "2 eV": 9.9, "3 eV": 5.0, "5 eV": 6.0}, "plasmonic_quality_−ε1/ε2_at_633_nm": 1.2, "colour_CIELAB": {"L*": 84, "a*": 6, "b*": 4, "C*": 7}, "sunlight_absorbed_by_an_opaque_piece_percent": 29, "daylight_through_a_10_nm_film_percent": 40, "width_of_hyperbolic_range_eV": 0.0, "absorption_of_a_small_sphere_in_water_um2_per_um3": {"400 to 700 nm": 31, "700 to 1350 nm": 3.8}, "mean_interband_ε2_from_800_to_2500_nm": 48}, "ground_state": {"method": "r²SCAN", "program": "dft", "energy_above_hull_meV_per_atom": 59, "magnetic_order": "none"}, "notes_on_the_results": {"notes": ["The free electrons' plasma energy is 4.50 eV (4.3 across c and 4.8 along c). The mean ε₁ first rises through zero at 3.90 eV, but with an ε₂ of 4.8 that is too damped to count as a plasmon. With such a loss a zero counts only if its width is under a fifth of its energy, and this one's width is 1.86 eV. The lowest zero that is sharp, or has little loss, is the plasmon at 8.95 eV.", "Up to 8 eV, the mean ε₂ of the transitions between bands has a local peak of 6.5 at 4.4 eV. It is already over 1 at 0.3 eV, the lowest energy that is looked at, so no onset is given. A clear window, in which it stays under 1 just above the plasmon, is looked for only where the plasmon lies under 5 eV.", "Between 0.5 and 5 eV, a small sphere of it in water absorbs with its most prominent peak at 3.36 eV, where its cross-section for each volume is 65 μm² per μm³ and ε is −3.1 + 4.8i for the polarisation that absorbs most. By 5 eV that cross-section has risen further, to 90. The sphere's plasmon needs ε₁ near −3.5 and a small ε₂.", "From 3.19 eV to 5.00 eV, ε₁ is negative for one polarisation and positive for another. But to count as hyperbolic it has to be larger in size than ε₂ in both, and no such range is 0.05 eV wide. Within that stretch it comes nearest at 4.72 eV, where ε is −2.4 + 4.9i across c and 2.8 + 7.4i along c.", "The remaining notes are on the crystal's structure and ground state.", "The crystal's relaxation began in space group Imm2 with 5 atoms in the primitive cell, and ended within 0.03 Å of the higher symmetry of space group I4mm."]}, "run_times": {"this_property": ["r²SCAN single point with independent-particle optics (5 atoms, 576 k-points, 87 bands, k·p interpolation between the k-points): 55 s on 4 vCPUs (AMD EPYC)."]}}